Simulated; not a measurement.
{"formula": "(NO2)BF4", "space_group": "P2_1/c", "property": "electric field gradients and quadrupole couplings", "method": {"name": "r²SCAN+rVV10", "program": "dft", "known_error": "In our tests on 74 crystals, 83 quadrupole couplings of various elements lay typically 10% from the measured ones, and within 25% four times in five, though small ones can be far off."}, "notes": ["The gradients are for atoms at rest. Vzz is the tensor's principal value of largest size. A coupling is the size of eQVzz/h, for the isotope's tabulated quadrupole moment Q (Stone, IAEA, INDC(NDS)-0833, 2021). A site's number counts its element's sites in the structure's order.", "The remaining notes are on the crystal's structure and ground state.", "In a crystal of molecules, the gap in r²SCAN+rVV10 was typically 35 to 45% narrower than by G₀W₀ in our tests."], "caution": "Some of these results are doubtful; see the notes after them.", "values": {"sites": {"B": {"Vzz_1e21_V_per_m2": 0.022, "asymmetry": 0.95, "Vzz_axis": "at 34° to its shortest bond (to F)", "isotope": "11B", "quadrupole_coupling_size_MHz": 0.022, "highest_NQR_line_MHz": 0.012}, "N": {"Vzz_1e21_V_per_m2": -0.48, "asymmetry": 0.36, "isotope": "14N", "quadrupole_coupling_size_MHz": 0.238, "highest_NQR_line_MHz": 0.199}, "O1": {"Vzz_1e21_V_per_m2": 12.8, "asymmetry": 0.04, "isotope": "17O", "quadrupole_coupling_size_MHz": 7.9, "highest_NQR_line_MHz": 2.37}, "O2": {"Vzz_1e21_V_per_m2": 13.1, "asymmetry": 0.03, "isotope": "17O", "quadrupole_coupling_size_MHz": 8.1, "highest_NQR_line_MHz": 2.43}, "F1": {"Vzz_1e21_V_per_m2": 14.5, "asymmetry": 0.03}, "F2": {"Vzz_1e21_V_per_m2": 14.4, "asymmetry": 0.03}, "F3": {"Vzz_1e21_V_per_m2": 14.7, "asymmetry": 0.01}, "F4": {"Vzz_1e21_V_per_m2": 14.0, "asymmetry": 0.07}}}, "structure": {"cell": {"a": 6.394, "b": 6.735, "c": 8.971, "beta": 102.97}, "sites": [["B", "4e", 0.2343, 0.1907, 0.4931], ["N", "4e", 0.2695, 0.7235, 0.2679], ["O", "4e", 0.1717, 0.6591, 0.3443], ["O", "4e", 0.3689, 0.7126, 0.6921], ["F", "4e", 0.0443, 0.2062, 0.9321], ["F", "4e", 0.2149, 0.0911, 0.6265], ["F", "4e", 0.276, 0.0545, 0.3852], ["F", "4e", 0.4037, 0.1728, 0.0295]], "relaxed_in": "r²SCAN+rVV10", "starting_structure": "a measured one from the Crystallography Open Database"}, "ground_state": {"method": "r²SCAN+rVV10", "program": "dft", "energy_above_hull_meV_per_atom": 0, "magnetic_order": "none"}, "notes_on_the_results": {"notes": ["By Löwdin's projections, B's p orbital along the axis of Vzz holds 0.51 electrons, and the two across it 0.51 each on average. These counts move charge from anions to cations, so they compare only between sites with like neighbours, and to about 0.03 electron. In our tests an imbalance of under 0.2 electron followed the gradient poorly.", "Where the asymmetry is near 1, Vzz's sign and axis say little."]}, "run_times": {"this_property": ["r²SCAN+rVV10 single point with electric field gradients (32 atoms, 96 k-points): 18 s on 16 vCPUs (Intel Xeon).", "r²SCAN+rVV10 single point (32 atoms, 96 k-points): 18 s on 16 vCPUs (AMD EPYC).", "Together these used 9.6 vCPU-minutes."]}}